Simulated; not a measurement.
{"formula": "CuPdGaO4", "space_group": "Imma", "property": "spin–orbit splittings at the band edges", "method": {"name": "r²SCAN with spin–orbit coupling", "program": "dft", "known_error": "In our tests on 11 semiconductors with no atom heavier than tellurium, r²SCAN's split-off energies were typically 5% under the measured ones (in Carrier and Wei, arXiv:cond-mat/0403409), while its gaps are usually too narrow, and its spin splittings have had only one test against measurement (Sakano et al., arXiv:1205.3005)."}, "notes": ["The bands, and so the gap, were made self-consistent with spin–orbit coupling, with no atom moved.", "The crystal has an inversion, which with time reversal keeps every level twofold, so no band's spins are split.", "Coordinates of k are in the reciprocal axes of the conventional cell.", "The remaining notes are on the crystal's structure and ground state.", "r²SCAN binds monovalent Cu in oxides too weakly against divalent Cu and the metal, by about 0.1 eV for each Cu atom in our test against measurement. So it makes Cu₂O unstable against CuO and Cu, though the real one is stable.", "r²SCAN puts Cu's and Ag's filled d levels too high, so such a compound's gap is typically 0.8 to 1.5 eV too narrow, and can close."], "structure": {"cell": {"a": 5.896, "b": 6.055, "c": 8.453}, "sites": [["Cu", "4e", 0, 0.25, 0.6293], ["Pd", "4a", 0, 0, 0], ["Ga", "4c", 0.25, 0.25, 0.25], ["O", "8h", 0, 0.0301, 0.2406], ["O", "8i", 0.2332, 0.25, 0.0125]], "relaxed_in": "r²SCAN", "starting_structure": "a calculated one from the Alexandria database"}, "values": {"r²SCAN_gap_without_the_coupling_eV": 0.19, "r²SCAN_gap_with_the_coupling_eV": 0.17, "valence_top_at": "Γ", "conduction_bottom_at": "zone-boundary point k = (0, 0, 1)", "valence_spin_splitting_meV": 0, "valence_spin_splitting_coefficient_α_eV_Å": 0, "conduction_spin_splitting_meV": 0, "conduction_spin_splitting_coefficient_α_eV_Å": 0}, "ground_state": {"method": "r²SCAN", "program": "dft", "energy_above_hull_meV_per_atom": 56, "magnetic_order": "none"}, "notes_on_the_results": {"notes": ["Without the coupling, neither edge is a threefold level that lies clear of the other bands, so no split-off energy is given."]}, "run_times": {"this_property": ["r²SCAN+SOC single point with band energies (14 atoms, 5×5×5 k-mesh, with a search for the band edges over many further k-points): 16 s on 16 vCPUs (Intel Xeon)."]}}